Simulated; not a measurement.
{"formula": "TlMnSbI6", "space_group": "P312", "property": "relaxed structure and formation energy", "method": {"name": "r²SCAN+U+rVV10 (U = 1.7 eV on Mn)", "program": "our DFT code", "known_error": "On oxides and halides with a U in our tests, it missed measured formation enthalpies by 0.03 eV per atom and volumes by 2% on average. Its competing phases and elements may have used any of our builds. Put on one zero, their energies agreed within 0.13 meV per atom in nine of ten, but about one magnetic run in fifty ended in another state."}, "notes": ["A learned potential took the relaxation's first steps, and DFT finished it. No distortion of lower symmetry was looked for, except any that an order of spins or orbitals brings, so the crystal may be unstable against one.", "The values with spin–orbit coupling rest on a further run, with no atom moved and the spins started along c. All the others leave it out. In our tests on six compounds, our DFT code and VASP differed by 0.01 eV per atom on average in the coupling's effect on the formation energy.", "The hull is built from a list of measured and predicted phases of these elements, in the same method. Most of those were relaxed by a learned potential and then loosely by DFT, which in a few left the potential's cell as it was.", "The energies of the metals with a U, and of O₂, F₂ and Cl₂, each have a shift that is fitted to measured formation enthalpies.", "Our list of phases has no other structure of this formula, so none was compared.", "Its gap is called direct or indirect in the zone of the magnetic cell, which is twice as large as the crystal's primitive cell and folds its bands.", "In our tests on five chlorides and bromides, the gap in r²SCAN with a U was up to 1.5 eV too narrow.", "With spin–orbit coupling a gap in r²SCAN+U+rVV10 is usually too narrow, so it needn't be nearer the real one than the gap without.", "r²SCAN+U+rVV10 can choose the wrong magnetic order, or give one to a crystal that really has none."], "caution": "Some of these results are doubtful; see the notes after them.", "values": {"formation_energy_eV_per_atom": -0.572, "energy_above_hull_meV_per_atom": 41, "band_gap_eV": 2.28, "gap_is_direct": false, "least_direct_gap_eV": 2.35, "density_g_per_cm3": 5.12, "volume_Å3_per_atom": 41.16, "magnetic_order": "antiferromagnetic", "kind_of_order_is_decided_in_this_method": true, "net_moment_μB_per_formula_unit": 0.0, "formation_energy_with_spin_orbit_eV_per_atom": -0.54, "band_gap_with_spin_orbit_eV": 1.94, "dimensions_of_bonding": 3, "is_polar": false, "nearest_neighbours_Å": {"Mn–I": 2.92, "Sb–I": 3.02, "Tl–I": 3.41}, "neighbours": {"Tl": "6 I at 3.41 Å [TlI₆ octahedron]", "Mn": "6 I at 2.92 Å [MnI₆ octahedron, angles 87 to 96°]", "Sb": "6 I at 3.02 Å [SbI₆ octahedron, angles 83 to 96°]", "I": "1 Mn at 2.92 Å, 1 Sb at 3.02 Å (Mn–I–Sb 95°) and 1 Tl at 3.41 Å"}, "lowest_mixture_of_other_formulas": [{"formula": "Tl3Sb2I9", "space_group": "P2_1/c", "share_of_atoms": 0.518, "formation_energy_eV_per_atom": -0.533, "structure_is_by_analogy": true}, {"formula": "MnI2", "space_group": "P-3m1", "share_of_atoms": 0.333, "formation_energy_eV_per_atom": -0.848, "structure_is_from": "the Materials Project"}, {"formula": "SbI3", "space_group": "R-3", "share_of_atoms": 0.148, "formation_energy_eV_per_atom": -0.367, "structure_is_from": "the Materials Project"}], "energy_above_that_mixture_meV_per_atom": 41}, "structure": {"cell": {"a": 7.602, "c": 7.402}, "sites": [["Tl", "1a", 0, 0, 0], ["Mn", "1d", "1/3", "2/3", 0.5], ["Sb", "1f", "2/3", "1/3", 0.5], ["I", "6l", 0.0112, 0.3716, 0.7328]], "relaxed_in": "r²SCAN+U+rVV10 (U = 1.7 eV on Mn)", "before_relaxation": {"source": "a calculated one from the Alexandria database", "space_group": "P312", "cell": {"a": 7.686, "c": 7.707}, "sites": [["Tl", "1a", 0, 0, 0], ["Mn", "1d", "1/3", "2/3", 0.5], ["Sb", "1f", "2/3", "1/3", 0.5], ["I", "6l", 0.0144, 0.3746, 0.7219]]}}, "notes_on_the_results": {"notes": ["Through its 6 I, Tl shares corners with 6 Mn and 6 Sb. Through its 6 I, Mn shares edges with 3 Sb, and corners with 6 Tl. Through its 6 I, Sb shares edges with 3 Mn, and corners with 6 Tl.", "The formation energy is relative to hcp Tl, Mn's fitted energy, rhombohedral Sb and solid I₂.", "The spins lie 7.4 Å or more apart and hardly couple, so they would be paramagnetic at all but the lowest temperatures.", "Occupations of the d shells' natural orbitals, out of 1 for each spin, with U = 1.7 eV on Mn: Mn, majority 1.00 × 5 and minority 0.11 × 2, 0.02 × 3.", "Its band edges weren't searched for again with spin–orbit coupling, so its gap with that may be too wide."]}, "run_times": {"relaxation_and_ground_state": ["The learned potential PET-OMat, first guess at the structure, which DFT may not use (9 atoms): 17 s on 4 vCPUs (Intel Xeon).", "Our DFT code, r²SCAN+U+rVV10 single point, 6 runs (spin-polarised): from 17 s (9 atoms, 4×4×4 k-mesh, light settings) to 26 s (9 atoms, 36 k-points, light settings) on 4 vCPUs (Intel Xeon), summing to 2.2 min.", "Our DFT code, r²SCAN+U+rVV10 single point, 2 runs (18 atoms, spin-polarised, light settings): 17 s (32 k-points) and 21 s (24 k-points) on 16 vCPUs (Intel Xeon).", "Our DFT code, r²SCAN+U+rVV10 relaxation, 4 runs (spin-polarised): from 12 s (9 atoms, 3×3×3 k-mesh, 6 steps) to 25 s (9 atoms, 150 k-points, 2 steps) on 16 vCPUs, summing to 67 s.", "Our DFT code, r²SCAN+U+rVV10 single point with band energies, 7 runs (18 atoms, spin-polarised): from 19 s (75 k-points, bands at 6 k-points) to 73 s (75 k-points, bands at 31 k-points) on 16 vCPUs (Intel Xeon), summing to 4.2 min.", "Our DFT code, r²SCAN+U+rVV10+SOC single point with band energies (18 atoms, 12 k-points, bands at 12 k-points): 36 s on 16 vCPUs (Intel Xeon).", "Together these used 1.9 vCPU-hours."]}}